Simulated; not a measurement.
{"formula": "Ba2ZnF7", "space_group": "C2/c", "property": "relaxed structure and formation energy", "method": {"name": "r²SCAN", "program": "dft", "known_error": "On oxides and halides in our tests, it missed measured formation enthalpies by 0.07 eV per atom and volumes by 1% on average. Its competing phases and elements may have used any of our builds. Put on one zero, their energies agreed within 0.13 meV per atom in nine of ten, but about one magnetic run in fifty ended in another state."}, "notes": ["The hull is built from a list of measured and predicted phases of these elements, in the same method. Most of those were relaxed by a learned potential and then loosely by DFT, which in a few left the potential's cell as it was.", "The states at the Fermi level are averaged over about 0.1 eV.", "A label such as F1 counts that element's sites, in the structure's order.", "The formation energy is relative to bcc Ba, hcp Zn and F₂ molecules.", "Our list of phases has no other structure of this formula, so none was compared.", "Without a U, r²SCAN can turn an insulating oxide or halide with moments into a metal.", "r²SCAN can give a metal moments that are too large, or that the real one lacks, and can choose the wrong order."], "values": {"formation_energy_eV_per_atom": -3.235, "energy_above_hull_meV_per_atom": 86, "cohesive_energy_eV_per_atom": 4.4, "band_gap_eV": 0.0, "states_at_fermi_level_per_eV_per_atom": 0.66, "unenhanced_sommerfeld_coefficient_mJ_per_K2_per_mol_of_atoms": 1.56, "density_g_per_cm3": 5.0, "volume_Å3_per_atom": 15.72, "magnetic_order": "ferromagnetic", "kind_of_order_is_decided_in_this_method": true, "net_moment_μB_per_formula_unit": 1.0, "dimensions_of_bonding": 3, "is_polar": false, "nearest_neighbours_Å": {"Zn–F": 1.86, "Ba–F": 2.61}, "neighbours": {"Ba": "9 F at 2.61 to 2.92 Å [1 more F at 3.56 Å]", "Zn": "6 F (2 at 1.86, 2 at 1.88 and 2 at 2.63 Å) [2 more F at 2.83 Å]", "F1": "4 Ba (2 at 2.71 and 2 at 2.76 Å)", "F2": "2 Zn at 1.88 and 2.63 Å and 2 Ba at 2.76 and 2.92 Å", "F3": "1 Zn at 1.86 Å and 2 Ba at 2.66 and 2.74 Å", "F4": "3 Ba (1 at 2.61, 1 at 2.65 and 1 at 2.66 Å)"}, "shortest_distances_of_other_pairs_Å": {"Zn–Zn": 3.62, "Ba–Zn": 3.86}, "lowest_mixture_of_other_formulas": [{"formula": "Ba2Zn2F9", "space_group": "Pnma", "share_of_atoms": 0.65, "formation_energy_eV_per_atom": -3.174, "structure_is_by_analogy": true}, {"formula": "BaF2", "space_group": "Fm-3m", "share_of_atoms": 0.3, "formation_energy_eV_per_atom": -4.183, "structure_is_from": "the Materials Project"}, {"formula": "F2", "space_group": "C2/c", "share_of_atoms": 0.05, "formation_energy_eV_per_atom": -0.048, "structure_is_from": "the Materials Project"}], "energy_above_that_mixture_meV_per_atom": 86}, "structure": {"cell": {"a": 11.606, "b": 9.198, "c": 7.232, "beta": 125.48}, "sites": [["Ba", "8f", 0.1625, 0.1434, 0.1848], ["Zn", "4e", 0, 0.5105, 0.25], ["F", "4e", 0, 0.9696, 0.25], ["F", "8f", 0.0516, 0.3704, 0.4742], ["F", "8f", 0.146, 0.356, 0.9212], ["F", "8f", 0.2357, 0.1092, 0.6057]], "relaxed_in": "r²SCAN", "before_relaxation": {"source": "a calculated one from the Alexandria database", "space_group": "C2/c", "cell": {"a": 11.931, "b": 9.368, "c": 7.4, "beta": 125.72}, "sites": [["Ba", "8f", 0.1667, 0.1481, 0.1859], ["Zn", "4e", 0, 0.5126, 0.25], ["F", "4e", 0, 0.9845, 0.25], ["F", "8f", 0.0496, 0.3692, 0.4719], ["F", "8f", 0.1484, 0.3549, 0.9209], ["F", "8f", 0.2245, 0.1077, 0.5945]]}}, "notes_on_the_results": {"notes": ["DFT reaches this structure both by itself and after a learned potential has taken the relaxation's first steps. No distortion of lower symmetry was looked for, except any that an order of spins or orbitals brings, so the crystal may be unstable against one.", "Through its 9 F, Ba shares edges with 5 Ba and 2 Zn, and corners with 6 Ba and 2 Zn. Through its 6 F, Zn shares edges with 4 Ba and 2 Zn, and corners with 4 Ba."]}, "run_times": {"relaxation_and_ground_state": ["The learned potential PET-MAD, first guess at the structure, which DFT may not use (20 atoms): 16 s on 4 vCPUs (AMD EPYC).", "r²SCAN single point, 2 runs (20 atoms, spin-polarised): 22 s (32 k-points) and 22 s (3×3×3 k-mesh) on 4 vCPUs (AMD EPYC).", "r²SCAN single point, 20 runs: from 8 s (20 atoms, 105 k-points, light settings) to 2.5 min (80 atoms, 80 k-points, spin-polarised) on 16 vCPUs (AMD EPYC), summing to 12 min.", "r²SCAN relaxation, 3 runs (spin-polarised): from 23 s (20 atoms, 45 k-points, 7 steps) to 2.4 min (40 atoms, 160 k-points, 8 steps) on 16 vCPUs (AMD EPYC), summing to 3.4 min.", "r²SCAN single point with band energies, 2 runs (20 atoms, 320 k-points, spin-polarised): 38 s (bands at 21 k-points) and 58 s (bands at 239 k-points) on 16 vCPUs (AMD EPYC).", "Together these used 4.7 vCPU-hours."]}}